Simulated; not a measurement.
{"formula": "Na3Sc3HfO8", "space_group": "R-3m", "property": "electric field gradients and quadrupole couplings", "method": {"name": "r²SCAN", "program": "dft", "known_error": "In our tests on 74 crystals, 83 quadrupole couplings of various elements lay typically 10% from the measured ones, and within 25% four times in five, though small ones can be far off."}, "notes": ["The gradients are for atoms at rest. Vzz is the tensor's principal value of largest size. A coupling is the size of eQVzz/h, for the isotope's tabulated quadrupole moment Q (Stone, IAEA, INDC(NDS)-0833, 2021). A site's number counts its element's sites in the structure's order.", "Spin–orbit coupling is left out, which can move the gradients at and beside Hf. In our tests it moved some heavy elements' by next to nothing, and Bi's in Bi₂Se₃ by over half.", "The remaining notes are on the crystal's structure and ground state.", "The gap in r²SCAN is typically 20 to 30% too narrow, by our tests."], "values": {"sites": {"Na": {"Vzz_1e21_V_per_m2": -0.72, "asymmetry": 0.56, "Vzz_axis": "along c", "isotope": "23Na", "quadrupole_coupling_size_MHz": 1.82, "highest_NQR_line_MHz": 0.957}, "Sc": {"Vzz_1e21_V_per_m2": 2.86, "asymmetry": 0.02, "isotope": "45Sc", "quadrupole_coupling_size_MHz": 15.2, "highest_NQR_line_MHz": 3.26}, "Hf": {"Vzz_1e21_V_per_m2": 21.2, "asymmetry": 0.0, "isotope": "177Hf", "quadrupole_coupling_size_MHz": 1728, "highest_NQR_line_MHz": 370}, "O1": {"Vzz_1e21_V_per_m2": 0.37, "asymmetry": 0.0, "isotope": "17O", "quadrupole_coupling_size_MHz": 0.231, "highest_NQR_line_MHz": 0.069}, "O2": {"Vzz_1e21_V_per_m2": -1.47, "asymmetry": 0.41, "isotope": "17O", "quadrupole_coupling_size_MHz": 0.913, "highest_NQR_line_MHz": 0.265}}}, "structure": {"cell": {"a": 6.332, "c": 16.424}, "sites": [["Na", "9d", 0.5, 0, 0.5], ["Sc", "9e", 0.5, 0, 0], ["Hf", "3a", 0, 0, 0], ["O", "6c", 0, 0, 0.2668], ["O", "18h", 0.1624, 0.8376, 0.0653]], "relaxed_in": "r²SCAN", "starting_structure": "a calculated one from the Alexandria database"}, "ground_state": {"method": "r²SCAN", "program": "dft", "energy_above_hull_meV_per_atom": 44, "magnetic_order": "none"}, "run_times": {"this_property": ["r²SCAN single point with electric field gradients (15 atoms, 6×6×6 k-mesh): 16 s on 4 vCPUs (Intel Xeon)."]}}